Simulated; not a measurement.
{"material": "amorphous Sb₁₉Sn₁₁Te₆₄S₆", "family": "selector and phase-change alloys", "design": {"base": "Te", "second": "S", "second_percent": 6, "third": "Sb", "third_percent": 19, "fourth": "Sn", "fourth_percent": 11}, "nominal_atomic_percent": {"S": 6.0, "Sb": 19.0, "Sn": 11.0, "Te": 64.0}, "method": "One cell of this glass, which learned potentials quenched from the melt and DFT then relaxed. One cell's values scatter about the glass's. The melts were cooled under a load, which was chosen to bring six trial glasses near their measured densities. So fast a quench leaves more disorder than a real glass has, and the composition may really crystallise or unmix. The cells were relaxed in r²SCAN+rVV10 at one k-point, without spin, first by VASP and then more tightly by our DFT code, which moved this cell's atoms by up to 0.29 Å. The density, the neighbours, the spectrum and HSE06's levels are our DFT code's, of the cells as it left them. The moduli, the formation energy and any dielectric constant are VASP's, of the cells as VASP had left them. A cell counts as relaxed if no force is over 0.15 eV/Å. A learned potential proposes how the ions follow a strain or a field, and directions in which it slides are pinned. That can leave one cell's modulus a fifth too high. The moduli are Voigt's averages, an upper bound. Neighbours are counted within 0.4 Å of the sum of their covalent radii but not across four-membered rings, and their means are over the atoms. The mean bond length averages each kind of bond's median. The formation energy is from the elements' crystals and molecules, whose runs had their own cutoff and k-meshes, with no correction. The electrons' responses are plain r²SCAN's. The spectrum is our DFT code's, of independent electrons on a 2×2×2 mesh, with the empty bands raised by HSE06's shift. Tauc's line is fitted where α is 100,000 to 400,000 per cm. The index is at 1550 nm, from that spectrum alone. The index leaves out the defects' absorption, below the Tauc gap or under 0.25 eV in r²SCAN. A nearly gapless cell's index can be a fifth from the others'. In plain r²SCAN this cell's gap is 0.31 eV at Γ, but 0.09 eV on the spectrum's mesh, so a gap at Γ overstates its band gap.", "check_against_measurements": {"summary": "Against measurements on chalcogenide films and glasses, this method's mean error, and its root-mean-square error in a change, were: density 3% low and 4% (32 cases, and 1 with no value); Young's modulus 14% low and 20% (32 cases); index 7% high and 11% (18 cases); dielectric constant κ 4% high and 24% (8 cases, and 2 with no value); Tauc gap 22% low and 29% (27 cases). Over amorphous materials of all sorts, they were 1% high and 2% for 50 bond lengths, and 1% high and 13% for 53 coordination numbers. Between like materials the Tauc gap did no better than predicting no change. There were too few cases to judge dielectric constant κ. No formation energy or thermal conductivity was compared. The check didn't have our DFT code's relaxation, spectra and levels, so the errors with those are untested.", "properties": {"density": {"bar": "met", "least_change_taken_as_resolved": "10%"}, "Young's modulus": {"bar": "missed, with an error in a change of 20%, against a bar of 13% and 44% for predicting no change", "least_change_taken_as_resolved": "22%"}, "refractive index": {"bar": "missed, with an error in a change of 11%, against a bar of 3.5% and 22% for predicting no change", "least_change_taken_as_resolved": "13%"}, "mean bond length": {"bar": "missed, with an error in a change of 2.7% among films, against a bar of 2% and 22% for predicting no change", "least_change_taken_as_resolved": "4%"}, "mean coordination number": {"bar": "missed, with an error in a change of 13% (15% among films), against a bar of 10% and 69% for predicting no change", "least_change_taken_as_resolved": "17%"}}, "failed": {"Tauc gap, between like materials": "an error in a change of 29%, against a bar of 9% and 24% for predicting no change"}}, "atoms_in_the_cell": {"S": 6, "Sb": 20, "Sn": 11, "Te": 66}, "density_g_per_cm3": 5.823, "youngs_modulus_gpa": null, "mean_coordination": 2.621, "mean_bond_length_angstrom": 2.875, "formation_energy_ev_per_atom": -0.033, "refractive_index": null, "bulk_modulus_gpa": null, "shear_modulus_gpa": null, "hse06_gap_between_levels_at_gamma_ev": 0.455, "failures": ["It gave no response to a field. As VASP had left it, its gap in r²SCAN is under 0.25 eV, which is too narrow for a finite field."], "structure_from_the_learned_potential": {"cubic_cell_side_angstrom": 15.048, "positions_angstrom": {"S": [[8.342, 9.217, 11.33], [12.186, 9.572, 3.098], [9.558, 14.777, 5.901], [6.038, 13.297, 5.214], [9.288, 11.361, 7.213], [8.148, 2.841, 7.325]], "Sb": [[13.543, 4.365, 1.006], [10.416, 9.794, 1.372], [10.978, 10.935, 5.089], [2.63, 7.663, 8.8], [1.061, 4.629, 11.163], [2.185, 11.741, 3.679], [5.469, 9.753, 14.851], [7.216, 11.411, 11.539], [13.305, 0.38, 9.524], [6.403, 7.657, 11.184], [1.789, 1.273, 2.227], [6.525, 5.792, 1.202], [13.157, 11.404, 10.384], [9.676, 13.594, 8.306], [11.066, 13.873, 1.599], [8.772, 5.074, 6.352], [7.063, 13.897, 0.076], [10.416, 4.577, 10.121], [2.378, 5.554, 0.794], [8.189, 0.192, 11.521]], "Sn": [[7.147, 0.608, 6.003], [4.98, 4.287, 7.698], [1.442, 8.754, 11.939], [10.571, 1.935, 6.794], [5.282, 3.545, 3.379], [14.925, 5.135, 7.335], [6.988, 10.947, 5.985], [5.636, 2.432, 14.043], [13.975, 11.378, 2.241], [3.919, 13.414, 6.751], [14.56, 8.285, 1.123]], "Te": [[6.182, 5.783, 5.378], [1.253, 2.995, 14.968], [9.777, 12.661, 11.234], [3.537, 10.592, 5.913], [4.306, 2.019, 5.703], [13.602, 9.535, 12.699], [2.653, 5.94, 6.503], [11.582, 3.075, 13.548], [15.029, 5.946, 2.922], [3.786, 12.231, 14.996], [4.724, 5.342, 14.102], [7.961, 11.275, 14.428], [12.669, 13.18, 7.84], [13.435, 7.301, 5.627], [12.823, 13.569, 3.768], [3.043, 2.384, 12.407], [9.06, 11.922, 3.158], [0.564, 6.568, 13.921], [5.702, 14.32, 12.687], [9.387, 5.028, 13.29], [2.639, 12.338, 10.316], [0.938, 2.908, 8.936], [9.458, 8.428, 5.565], [1.865, 14.318, 4.734], [0.584, 14.06, 0.499], [1.164, 0.107, 12.294], [13.525, 13.728, 11.955], [13.368, 1.074, 6.394], [13.513, 1.968, 2.556], [7.807, 7.598, 14.48], [10.51, 8.772, 9.165], [13.685, 3.507, 5.101], [8.005, 5.808, 9.128], [13.302, 3.238, 11.383], [4.854, 12.522, 2.537], [14.74, 11.183, 5.357], [0.679, 10.781, 9.266], [13.248, 0.388, 0.069], [4.408, 7.872, 3.193], [6.834, 14.45, 8.807], [4.604, 1.04, 1.561], [1.702, 14.879, 9.543], [4.55, 9.682, 12.136], [11.879, 7.434, 0.014], [3.752, 5.753, 10.503], [5.726, 8.457, 8.467], [8.688, 7.75, 3.023], [11.698, 4.697, 7.633], [11.968, 11.844, 14.933], [7.848, 1.847, 3.25], [9.308, 0.343, 14.235], [0.86, 8.705, 5.578], [14.893, 6.866, 9.692], [4.751, 1.725, 10.142], [2.753, 8.738, 1.162], [12.754, 9.266, 7.607], [6.888, 3.083, 11.312], [8.221, 3.55, 0.417], [10.12, 3.212, 4.124], [2.281, 3.534, 4.234], [0.771, 10.828, 13.872], [11.139, 5.664, 2.039], [6.447, 9.815, 2.856], [10.575, 1.227, 9.67], [11.392, 7.082, 11.158], [5.885, 11.285, 8.755]]}}, "structure_relaxed_by_dft": {"cubic_cell_side_angstrom": 15.217, "positions_angstrom": {"S": [[8.26, 9.309, 11.364], [12.246, 9.646, 3.124], [9.658, 15.035, 6.159], [6.216, 13.454, 5.298], [9.451, 11.665, 7.322], [8.269, 2.923, 7.483]], "Sb": [[13.627, 4.391, 1.086], [10.524, 9.96, 1.356], [11.15, 10.999, 5.068], [2.585, 7.739, 8.981], [0.96, 4.533, 11.026], [2.195, 11.993, 3.686], [5.354, 9.923, 15.012], [7.314, 11.56, 11.689], [13.542, 0.279, 9.601], [6.274, 7.828, 11.244], [1.913, 1.205, 2.257], [6.489, 5.878, 1.391], [13.355, 11.506, 10.47], [9.819, 13.826, 8.469], [11.405, 14.135, 1.483], [8.858, 5.152, 6.499], [7.43, 14.015, 0.09], [10.216, 4.77, 10.246], [2.361, 5.559, 0.752], [8.367, 0.18, 11.665]], "Sn": [[7.178, 0.626, 6.167], [5.077, 4.388, 7.669], [1.432, 8.75, 12.045], [10.679, 2.051, 6.983], [5.434, 3.403, 3.39], [0.055, 5.213, 7.289], [7.206, 11.166, 6.134], [5.734, 2.447, 14.218], [14.151, 11.383, 2.3], [4.096, 13.423, 6.83], [14.672, 8.275, 0.951]], "Te": [[6.303, 5.772, 5.371], [1.326, 2.954, 15.099], [9.869, 12.765, 11.399], [3.627, 10.699, 5.756], [4.349, 2.072, 5.786], [13.772, 9.63, 12.796], [2.743, 6.108, 6.551], [11.534, 3.127, 13.791], [15.082, 6.053, 2.915], [3.753, 12.429, 15.132], [4.77, 5.341, 14.399], [8.068, 11.366, 14.518], [12.784, 13.36, 7.93], [13.657, 7.412, 5.684], [12.994, 13.647, 3.756], [3.11, 2.506, 12.546], [9.22, 12.043, 3.19], [0.574, 6.522, 13.982], [5.926, 14.551, 12.991], [9.282, 5.15, 13.596], [2.686, 12.479, 10.582], [1.012, 2.91, 8.723], [9.628, 8.522, 5.654], [2.039, 14.53, 4.828], [0.661, 14.076, 0.519], [1.162, 0.367, 12.285], [13.712, 13.859, 12.017], [13.43, 1.16, 6.348], [13.718, 1.979, 2.606], [7.686, 7.683, 14.757], [10.694, 8.92, 9.258], [13.761, 3.65, 5.24], [8.017, 6.16, 9.112], [12.993, 3.338, 11.544], [4.896, 12.718, 2.476], [14.897, 11.324, 5.325], [0.761, 10.948, 9.406], [13.58, 0.468, 0.127], [4.637, 7.931, 3.103], [6.92, 14.397, 8.984], [4.749, 0.964, 1.562], [1.912, 14.995, 9.676], [4.459, 9.812, 12.296], [11.943, 7.48, 0.085], [3.574, 5.757, 10.725], [5.448, 8.57, 8.575], [8.79, 7.956, 3.105], [11.789, 4.707, 7.871], [12.169, 11.969, 15.103], [8.043, 1.715, 3.413], [9.599, 0.336, 14.314], [0.904, 8.86, 5.65], [14.851, 6.719, 9.723], [4.782, 1.658, 10.378], [2.857, 8.75, 1.157], [13.046, 9.249, 7.857], [6.915, 3.085, 11.487], [8.246, 3.593, 0.429], [10.171, 3.291, 4.256], [2.317, 3.489, 4.227], [0.834, 10.889, 13.915], [11.159, 5.599, 2.027], [6.692, 10.053, 2.836], [10.852, 1.266, 9.902], [11.357, 7.174, 11.28], [5.937, 11.568, 8.792]]}}, "structure_as_vasp_had_left_it": {"cubic_cell_side_angstrom": 15.207, "positions_angstrom": {"S": [[8.276, 9.28, 11.397], [12.236, 9.625, 3.108], [9.666, 15.013, 6.153], [6.251, 13.457, 5.248], [9.446, 11.643, 7.267], [8.267, 2.911, 7.467]], "Sb": [[13.606, 4.398, 1.066], [10.514, 9.976, 1.339], [11.155, 10.999, 5.066], [2.617, 7.731, 9.006], [0.968, 4.569, 11.109], [2.161, 11.995, 3.709], [5.361, 9.919, 14.985], [7.311, 11.535, 11.651], [13.485, 0.354, 9.638], [6.28, 7.792, 11.272], [1.899, 1.245, 2.245], [6.474, 5.856, 1.373], [13.291, 11.509, 10.49], [9.803, 13.8, 8.457], [11.4, 14.149, 1.498], [8.874, 5.164, 6.527], [7.396, 14.003, 0.096], [10.332, 4.742, 10.298], [2.353, 5.577, 0.78], [8.317, 0.155, 11.637]], "Sn": [[7.19, 0.636, 6.173], [5.098, 4.384, 7.681], [1.43, 8.807, 12.014], [10.683, 2.035, 6.982], [5.433, 3.421, 3.397], [0.025, 5.228, 7.339], [7.226, 11.164, 6.038], [5.69, 2.423, 14.185], [14.14, 11.345, 2.307], [4.145, 13.42, 6.829], [14.637, 8.284, 0.939]], "Te": [[6.317, 5.776, 5.375], [1.314, 2.981, 15.1], [9.878, 12.76, 11.401], [3.623, 10.696, 5.759], [4.361, 2.069, 5.796], [13.772, 9.651, 12.83], [2.734, 6.094, 6.578], [11.555, 3.072, 13.8], [15.054, 6.064, 2.911], [3.7, 12.464, 15.088], [4.745, 5.306, 14.38], [8.071, 11.362, 14.497], [12.777, 13.372, 7.969], [13.633, 7.406, 5.701], [13.038, 13.651, 3.754], [3.067, 2.433, 12.54], [9.236, 12.063, 3.176], [0.592, 6.55, 13.972], [5.872, 14.486, 12.98], [9.27, 5.069, 13.545], [2.736, 12.477, 10.289], [0.962, 2.936, 8.795], [9.584, 8.522, 5.632], [2.049, 14.529, 4.873], [0.71, 14.123, 0.479], [1.136, 0.191, 12.33], [13.661, 13.871, 12.049], [13.453, 1.142, 6.376], [13.712, 1.985, 2.6], [7.637, 7.693, 14.722], [10.649, 8.907, 9.255], [13.808, 3.631, 5.247], [8.051, 6.069, 9.185], [13.088, 3.356, 11.584], [4.861, 12.717, 2.446], [14.862, 11.297, 5.331], [0.692, 10.885, 9.385], [13.552, 0.5, 0.108], [4.632, 7.944, 3.108], [6.893, 14.357, 8.973], [4.75, 0.99, 1.558], [1.777, 15.01, 9.635], [4.469, 9.819, 12.252], [11.919, 7.47, 0.057], [3.627, 5.738, 10.725], [5.535, 8.496, 8.551], [8.766, 7.96, 3.071], [11.815, 4.702, 7.858], [12.173, 11.984, 15.095], [8.064, 1.72, 3.434], [9.561, 0.343, 14.304], [0.906, 8.834, 5.649], [14.882, 6.779, 9.767], [4.74, 1.623, 10.357], [2.847, 8.778, 1.166], [12.994, 9.27, 7.84], [6.889, 3.047, 11.446], [8.213, 3.575, 0.429], [10.19, 3.306, 4.268], [2.348, 3.547, 4.219], [0.886, 10.94, 13.905], [11.135, 5.602, 2.016], [6.662, 10.059, 2.796], [10.758, 1.261, 9.879], [11.389, 7.212, 11.296], [5.988, 11.435, 8.749]]}}, "notes_on_the_results": {"why_null": "Values of refractive_index that aren't known to be sound are left out. Values of youngs_modulus_gpa, bulk_modulus_gpa and shear_modulus_gpa that aren't known to be sound are left out."}, "run_times": ["melt and quench on a learned NEP in LAMMPS, and an anneal on PET-MAD-S 1.6, 6 runs (97 to 103 atoms): 889 to 1,090 s each on 4 vCPUs (AMD EPYC, Intel Xeon).", "r²SCAN+rVV10 relaxation in our DFT code, 6 runs (97 to 103 atoms): 82 to 217 s each on 8 vCPUs (AMD EPYC).", "r²SCAN optical spectrum and HSE06 levels in our DFT code, 6 runs (97 to 103 atoms): 164 to 561 s each on 16 vCPUs (AMD EPYC, Intel Xeon)."]}